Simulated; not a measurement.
{"formula": "BaBi2Te4", "space_group": "Cmcm", "property": "band gap", "method": {"name": "HSE06, without phonons or spin–orbit coupling, but for the values that name the coupling", "program": "dft", "known_error": "In our tests on 56 compounds of Tl, Pb or Bi, HSE06 without spin–orbit coupling missed the measured gap by 0.5 eV on average, and was usually too wide."}, "notes": ["The change that spin–orbit coupling makes to the gap is from HSE06 made self-consistent with it.", "In our tests on 16 gaps under 4 eV, HSE06 with the coupling was 0.2 eV narrower than measured on average, and it can be 1 eV narrower in an ionic crystal.", "Coordinates of k are in the reciprocal axes of the conventional cell."], "caution": "Some of these results are doubtful; see the notes after them.", "structure": {"cell": {"a": 4.537, "b": 14.76, "c": 15.5}, "sites": [["Ba", "4c", 0, 0.1119, 0.25], ["Bi", "8f", 0, 0.365, 0.0686], ["Te", "4a", 0, 0, 0], ["Te", "4c", 0, 0.4426, 0.25], ["Te", "8f", 0, 0.2703, 0.6137]], "relaxed_in": "r²SCAN+rVV10", "starting_structure": "a calculated one from the Alexandria database"}, "values": {"band_gap_eV": 0.95, "gap_type": "indirect", "valence_top_at": "Γ", "conduction_bottom_at": "zone-boundary point k = (0, 1, 0)", "least_direct_gap_eV": 0.99, "least_direct_gap_at": "zone-boundary point k = (0, 1, 0)", "band_gap_with_spin_orbit_eV": 0.0}, "ground_state": {"method": "r²SCAN+rVV10", "program": "dft", "energy_above_hull_meV_per_atom": 50, "band_gap_eV": 0.74, "band_gap_with_spin_orbit_eV": 0.0, "magnetic_order": "none"}, "notes_on_the_results": {"notes": ["With the coupling, any gap is under 0.05 eV.", "The remaining notes are on the crystal's structure and ground state.", "Spin–orbit coupling takes the ground state's density of states at the Fermi level from 0.00 to 0.07 per eV per atom."]}, "run_times": {"this_property": ["HSE06 single point with band energies (14 atoms, 48 k-points, bands at 1 k-point): 28 s on 32 vCPUs (AMD EPYC).", "HSE06 single point with band energies, 2 runs (14 atoms): 22 s (12 k-points, bands at 4 k-points) and 40 s (20 k-points, bands at 5 k-points) on 16 vCPUs (AMD EPYC).", "HSE06+SOC single point (14 atoms, 20 k-points): 1.9 min on 32 vCPUs (AMD EPYC).", "Together these used 91 vCPU-minutes."]}}